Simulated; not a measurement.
{"formula": "ZnSc2Te4", "space_group": "Fd-3m", "property": "optical response and colour of a metal", "method": {"name": "r²SCAN+rVV10", "program": "dft", "known_error": "In our tests on 21 metals, its reflectance near 633 nm missed the measured one by 4 percentage points in the median, but by 19 to 28 in copper, TiN and AuAl₂, and in an earlier test by 38 in VN."}, "notes": ["The spectrum is that of independent particles, without local fields or spin–orbit coupling. The free electrons' damping isn't calculated, but taken as 0.1 eV. The transitions between bands are smeared by 0.1 eV, and their lifetimes, which would smooth peaks and dips, are left out.", "A reflectance is a flat surface's at normal incidence, and the colour is that of its mirror reflection in daylight. They and ε are means over polarisations. The film is free-standing and has that mean ε, and the sunlight is AM1.5G. The sphere is far smaller than the wavelength, and a value for a range is a mean over photon energy. The dip is the lowest clear local minimum from 390 to 750 nm, and its place is only rough."], "caution": "Some of these results are doubtful; see the notes after them.", "structure": {"origin_choice": 2, "cell": {"a": 11.831}, "sites": [["Zn", "8a", 0.125, 0.125, 0.125], ["Sc", "16d", 0.5, 0.5, 0.5], ["Te", "32e", 0.2537, 0.2537, 0.2537]], "relaxed_in": "r²SCAN+rVV10", "starting_structure": "a calculated one from the Alexandria database"}, "values": {"unscreened_plasma_energy_of_free_electrons_eV": null, "lowest_plasmon_eV": null, "interband_onset_eV": null, "reflectance_percent": {"450 nm": 30, "550 nm": 40, "633 nm": 41, "650 nm": 41}, "permittivity_at_633_nm": {"ε1": 16, "ε2": 10}, "dip_in_reflectance": {"wavelength_nm": 400, "reflectance_percent": 28}, "interband_ε2": {"0.5 eV": 0.84, "0.75 eV": 0.38, "1 eV": 0.53, "1.25 eV": 0.75, "1.5 eV": 1.7, "2 eV": 11, "3 eV": 6.4, "5 eV": 8.2}, "colour_CIELAB": {"L*": 69, "a*": -1, "b*": 11, "C*": 11}, "sunlight_absorbed_by_an_opaque_piece_percent": 65, "daylight_through_a_10_nm_film_percent": 34, "absorption_of_a_small_sphere_in_water_um2_per_um3": {"400 to 700 nm": 11, "700 to 1350 nm": 0.76}, "mean_interband_ε2_from_800_to_2500_nm": 0.72}, "ground_state": {"method": "r²SCAN+rVV10", "program": "dft", "energy_above_hull_meV_per_atom": 17, "magnetic_order": "none"}, "notes_on_the_results": {"notes": ["In this method it is a semimetal, whose few free carriers depend on how the Fermi level is smeared. Their plasma energy comes out about 0.4 eV, which is too rough to count as a value, and the plasmon gets none either.", "Up to 8 eV, the mean ε₂ of the transitions between bands has local peaks of 13 at 2.2 eV, 12 at 3.6 eV, 9.7 at 5.2 eV and 6.5 at 7.4 eV. It is already over 1 at 0.3 eV, the lowest energy that is looked at, so no onset is given. But it falls under 1 higher up. Counting only energies below 5 eV, it stays there longest from 0.46 eV, and that stretch ends at 1.41 eV.", "Between 0.5 and 5 eV, a small sphere of it in water absorbs with its most prominent peak at 4.68 eV, where its cross-section for each volume is 52 μm² per μm³ and ε is 0.73 + 7.2i. The sphere's plasmon needs ε₁ near −3.5 and a small ε₂.", "The remaining notes are on the crystal's structure and ground state.", "The ground state's bands, in r²SCAN+rVV10, touch or overlap only slightly, and that functional can close a real gap."]}, "run_times": {"this_property": ["r²SCAN+rVV10 single point with independent-particle optics (14 atoms, 6×6×6 k-mesh, 231 bands, k·p interpolation between the k-points): 59 s on 4 vCPUs (AMD EPYC)."]}}